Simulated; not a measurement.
{"material": "amorphous SiO₂/largely crystalline HfO₂ with an oxide layer of 75% In and 25% Ca", "family": "dipole layers between amorphous silica and largely crystalline hafnia", "design": {"dopant": "Ca", "codopant": "In", "share": 75}, "added_cations_1e14_per_cm2": {"Ca": 1.81, "In": 5.44}, "method": "Learned potentials made this structure. NEP89 quenched the two films, and PET-MAD relaxed them, and then, with every mass set to 25 u, melted the middle of the stack at 5000 K, held it at 3200 K for 4.5 ps, cooled it to 1400 K in 9 ps and then to 100 K, and relaxed it. r²SCAN at 500 eV (PAW, Γ point, dipole correction) then relaxed it for up to 12 steps, towards 0.12 eV/Å. Atoms tagged 0 stayed where the potentials put them, and those tagged 2 moved as one body. The undoped stacks' and crystalline oxides' values were calculated beforehand in the DFT code, with the same PAW files. A threshold shift is the vacuum step of a blank, which is the same stack with a layer of HfO₂, less this stack's.", "check_against_measurements": "This method missed its check: for six elements, differences between mean shifts were 0.32 V off, where 0.25 was allowed and predicting no change gives 0.44. That supports a large change's direction, and not its size. The other quantities are unchecked. No measured shift was compared for Ca. No measured shift was compared for In.", "limits": "There is no silicon channel, gate metal or fixed charge, and the layer was put at the interface by hand. The potentials have no explicit long-range electrostatics. PET-MAD's energies favour large dipoles more than r²SCAN's do, so it probably exaggerates differences between layers. The slab's free faces can set its gap. The melt's height is fixed by an assumed volume for each oxide, which the added thickness mostly repeats.", "note": "This is one small glass. Its step scatters from glass to glass by 0.6 to 1.2 V, depending on the layer, so only the mean of many is a prediction. A state's shares are as the DFT code divides it among the atoms, and another division would give other shares.", "zero_of_the_shifts": "The blank only adds HfO₂ to HfO₂, which should shift nothing, yet its vacuum step lies 0.26 ± 0.05 V from that of the stack with no layer, for an unknown cause. So the zero of these shifts is unsure by about that much, and those from the blank were mostly more negative than the measured ones.", "threshold_shift_of_all_cells_V": {"mean": -0.485, "standard_error": 0.079, "cells": 127, "mean_from_the_stack_with_no_layer": -0.219}, "r2SCAN": {"vacuum_step_hafnia_less_silica_eV": -0.833, "slab_gap_eV": 3.178, "highest_filled_state_shares": {"O": 0.95, "Si": 0.02, "Hf": 0.01, "In": 0.01, "Ca": 0.0}, "lowest_empty_state_shares": {"O": 0.55, "Si": 0.04, "Hf": 0.05, "In": 0.35, "Ca": 0.01}, "threshold_shift_V": -0.789, "largest_force_left_eV_per_angstrom": 0.085, "dopants": {"Ca": {"effective_coordination_number": 5.19, "oxygen_bond_angstrom": 2.35, "share_of_its_oxygens_on_Si": 0.45, "share_of_its_oxygens_on_Hf": 0.73}, "In": {"effective_coordination_number": 4.7, "oxygen_bond_angstrom": 2.128, "share_of_its_oxygens_on_Si": 0.44, "share_of_its_oxygens_on_Hf": 0.68}}, "Si_O_Si_bridges": 40, "oxygens_on_one_Si": 16, "O_O_bonds": 0}, "structure_from_the_learned_potentials": {"cell_angstrom": [10.5, 10.5, 29.0], "elements": "O Si O Si O O O Si Si Si Si O O O O O O O Si O O O O O O O O Si Si O O O Si Si Si Si O O O O O Si O Si Si O O Si O O O Si Si Si O O Si O O O O O O O O O O Si Si O O Si O O O O Hf O Hf O Hf O O O O O O O Hf O O O O Hf O Hf Hf Hf Hf Hf O O O O O O O O Hf Hf O O O O O O O O Hf Hf O O Hf O Hf O O Hf O Hf O Hf O O Hf O Hf O Hf Hf O Hf O O In Ca O O In O O In In In In O O O O O O O Ca", "tags": "1110001101110111100011001101110100101100111100011110000000010000010000011221121111111212211212212211222212111121112221121222222221121121221211221111111111111111111", "positions_angstrom": [[5.749, 7.628, 12.624], [5.242, 0.635, 16.48], [6.505, 2.852, 9.674], [8.991, 2.382, 6.479], [5.299, 9.043, 7.378], [9.316, 6.219, 5.393], [2.999, 4.971, 17.629], [8.93, 10.097, 10.825], [4.609, 7.704, 7.961], [2.18, 5.254, 11.63], [8.761, 3.931, 13.989], [3.069, 2.077, 10.615], [9.418, 9.768, 7.74], [1.622, 1.275, 12.679], [6.987, 5.547, 9.896], [4.571, 4.935, 9.52], [1.806, 10.339, 10.535], [3.86, 3.095, 8.266], [1.38, 1.75, 6.838], [6.755, 5.609, 5.385], [3.398, 6.118, 12.284], [4.763, 7.78, 9.556], [10.026, 8.776, 5.392], [5.055, 3.831, 6.126], [5.557, 4.082, 11.746], [8.58, 1.017, 10.071], [8.08, 2.36, 7.833], [4.607, 6.639, 13.315], [9.617, 5.639, 11.688], [8.574, 6.747, 12.223], [10.437, 7.407, 7.59], [7.483, 2.977, 14.088], [5.292, 5.45, 6.059], [2.692, 6.386, 6.41], [2.636, 0.875, 9.571], [8.342, 5.941, 9.018], [3.782, 10.346, 16.577], [9.558, 5.567, 10.027], [0.071, 2.704, 6.751], [8.96, 0.892, 5.774], [2.14, 4.788, 10.066], [2.808, 2.31, 12.197], [0.74, 5.943, 12.013], [1.077, 10.338, 12.023], [9.948, 10.167, 6.242], [8.339, 5.241, 7.578], [8.464, 3.611, 5.56], [7.432, 1.636, 9.108], [9.967, 0.013, 11.996], [1.488, 9.209, 13.09], [7.568, 9.39, 11.228], [4.161, 2.634, 6.744], [5.199, 0.071, 7.893], [8.218, 5.172, 5.959], [0.951, 0.298, 6.24], [2.693, 2.35, 6.072], [10.4, 7.28, 5.96], [2.547, 5.174, 7.503], [3.906, 0.121, 8.871], [9.929, 8.992, 10.037], [8.208, 7.57, 8.859], [5.4, 6.366, 7.426], [3.919, 6.022, 5.376], [6.625, 0.3, 8.6], [1.715, 1.569, 8.401], [4.006, 2.008, 13.199], [4.995, 1.237, 6.767], [9.597, 8.398, 8.59], [3.162, 4.442, 8.831], [3.12, 7.67, 7.304], [1.366, 6.71, 5.558], [5.886, 4.276, 10.23], [1.15, 6.322, 15.644], [1.892, 9.741, 23.62], [1.894, 6.243, 23.624], [8.435, 5.367, 14.672], [4.098, 4.605, 19.432], [1.891, 2.741, 23.621], [4.367, 0.949, 19.538], [0.052, 6.21, 19.848], [3.706, 3.374, 16.647], [2.828, 6.337, 19.637], [0.292, 2.77, 19.982], [5.43, 6.126, 19.866], [10.144, 3.42, 14.779], [4.298, 4.494, 21.611], [8.521, 9.903, 18.897], [9.547, 4.499, 21.61], [3.043, 7.992, 23.196], [3.413, 2.55, 18.602], [0.332, 9.799, 19.98], [9.551, 7.991, 21.611], [2.155, 3.824, 12.49], [3.04, 0.992, 23.193], [6.818, 0.994, 21.807], [1.469, 6.253, 17.983], [0.457, 9.741, 22.091], [5.708, 6.243, 22.095], [4.094, 8.069, 19.475], [9.5, 8.2, 19.486], [9.544, 0.998, 21.608], [1.572, 4.494, 21.806], [9.584, 9.745, 23.559], [9.582, 2.746, 23.561], [8.231, 7.336, 18.312], [9.585, 6.243, 23.566], [5.445, 4.255, 17.781], [5.025, 2.037, 15.716], [4.634, 8.312, 16.198], [9.623, 4.344, 19.506], [6.822, 4.495, 21.805], [7.946, 4.62, 18.392], [8.246, 2.604, 19.972], [2.942, 7.914, 17.508], [4.294, 0.993, 21.611], [7.145, 6.243, 23.624], [4.335, 9.744, 23.568], [5.502, 2.78, 20.005], [7.514, 6.946, 14.062], [8.289, 0.994, 23.192], [5.431, 7.961, 18.02], [4.335, 6.241, 23.564], [8.294, 7.992, 23.195], [1.577, 7.993, 21.805], [3.04, 4.491, 23.195], [7.141, 2.745, 23.622], [6.825, 7.992, 21.807], [5.704, 2.744, 22.094], [7.143, 9.742, 23.621], [9.606, 1.023, 19.413], [3.665, 4.364, 14.908], [5.705, 9.742, 22.096], [5.795, 1.07, 17.964], [8.676, 1.99, 17.566], [0.455, 2.744, 22.092], [8.939, 8.2, 14.808], [8.292, 4.494, 23.194], [1.569, 0.992, 21.804], [7.018, 2.833, 18.473], [0.457, 6.244, 22.095], [5.393, 9.719, 20.053], [1.573, 9.689, 17.805], [4.3, 7.999, 21.614], [4.331, 2.743, 23.563], [5.488, 3.482, 13.723], [7.937, 9.018, 16.775], [3.029, 9.916, 19.247], [9.286, 4.228, 12.434], [0.006, 2.637, 16.763], [0.376, 8.07, 17.972], [5.722, 5.599, 13.908], [6.62, 6.172, 17.878], [1.564, 4.5, 14.706], [6.434, 7.817, 10.688], [0.517, 8.121, 14.681], [6.057, 9.916, 15.822], [0.554, 0.924, 17.909], [3.926, 7.518, 14.514], [0.273, 4.531, 17.808], [6.455, 7.28, 15.87], [1.936, 2.617, 15.892], [1.242, 9.676, 15.84], [2.539, 0.602, 14.711]]}, "structure_after_r2SCAN": {"cell_angstrom": [10.5, 10.5, 29.0], "elements": "O Si O Si O O O Si Si Si Si O O O O O O O Si O O O O O O O O Si Si O O O Si Si Si Si O O O O O Si O Si Si O O Si O O O Si Si Si O O Si O O O O O O O O O O Si Si O O Si O O O O Hf O Hf O Hf O O O O O O O Hf O O O O Hf O Hf Hf Hf Hf Hf O O O O O O O O Hf Hf O O O O O O O O Hf Hf O O Hf O Hf O O Hf O Hf O Hf O O Hf O Hf O Hf Hf O Hf O O In Ca O O In O O In In In In O O O O O O O Ca", "tags": "1110001101110111100011001101110100101100111100011110000000010000010000011221121111111212211212212211222212111121112221121222222221121121221211221111111111111111111", "positions_angstrom": [[5.846, 7.523, 12.57], [5.422, 0.576, 16.255], [6.493, 2.843, 9.639], [8.991, 2.382, 6.479], [5.299, 9.043, 7.378], [9.316, 6.219, 5.393], [3.167, 4.897, 17.44], [8.94, 10.108, 10.826], [4.609, 7.704, 7.961], [2.233, 5.218, 11.605], [8.883, 3.838, 13.83], [3.083, 2.064, 10.576], [9.418, 9.768, 7.74], [1.648, 1.241, 12.629], [7.004, 5.526, 9.894], [4.576, 4.951, 9.49], [1.785, 10.329, 10.478], [3.86, 3.095, 8.266], [1.38, 1.75, 6.838], [6.755, 5.609, 5.385], [3.479, 6.049, 12.222], [4.767, 7.786, 9.553], [10.026, 8.776, 5.392], [5.055, 3.831, 6.126], [5.524, 4.034, 11.691], [8.591, 1.025, 10.066], [8.08, 2.36, 7.833], [4.714, 6.514, 13.255], [9.701, 5.612, 11.593], [8.654, 6.718, 12.106], [10.437, 7.407, 7.59], [7.615, 2.873, 13.9], [5.292, 5.45, 6.059], [2.692, 6.386, 6.41], [2.634, 0.867, 9.554], [8.342, 5.941, 9.018], [3.954, 10.316, 16.407], [9.619, 5.564, 9.94], [0.071, 2.704, 6.751], [8.96, 0.892, 5.774], [2.137, 4.753, 10.049], [2.841, 2.269, 12.158], [0.805, 5.937, 11.975], [1.082, 10.317, 11.971], [9.948, 10.167, 6.242], [8.339, 5.241, 7.578], [8.464, 3.611, 5.56], [7.436, 1.631, 9.105], [9.975, 0.016, 11.996], [1.531, 9.158, 12.978], [7.572, 9.407, 11.217], [4.161, 2.634, 6.744], [5.199, 0.071, 7.893], [8.218, 5.172, 5.959], [0.951, 0.298, 6.24], [2.693, 2.35, 6.072], [10.4, 7.28, 5.96], [2.547, 5.174, 7.503], [3.906, 0.121, 8.871], [9.931, 8.99, 10.035], [8.208, 7.57, 8.859], [5.4, 6.366, 7.426], [3.919, 6.022, 5.376], [6.625, 0.3, 8.6], [1.715, 1.569, 8.401], [4.062, 1.925, 13.107], [4.995, 1.237, 6.767], [9.597, 8.398, 8.59], [3.162, 4.442, 8.831], [3.12, 7.67, 7.304], [1.366, 6.71, 5.558], [5.883, 4.266, 10.191], [1.283, 6.247, 15.529], [2.097, 9.654, 23.398], [2.098, 6.157, 23.403], [8.559, 5.267, 14.533], [4.277, 4.545, 19.24], [2.095, 2.654, 23.399], [4.563, 0.858, 19.324], [0.242, 6.117, 19.63], [3.854, 3.287, 16.488], [3.019, 6.255, 19.455], [0.472, 2.681, 19.757], [5.631, 6.035, 19.647], [10.272, 3.331, 14.6], [4.502, 4.407, 21.389], [8.691, 9.81, 18.723], [9.752, 4.412, 21.388], [3.248, 7.905, 22.974], [3.588, 2.463, 18.41], [0.529, 9.704, 19.738], [9.755, 7.904, 21.389], [2.193, 3.782, 12.447], [3.244, 0.905, 22.971], [7.023, 0.907, 21.586], [1.625, 6.165, 17.79], [0.662, 9.655, 21.869], [5.913, 6.156, 21.873], [4.264, 8.0, 19.283], [9.662, 8.101, 19.28], [9.749, 0.911, 21.386], [1.777, 4.407, 21.584], [9.788, 9.659, 23.337], [9.786, 2.659, 23.339], [8.386, 7.245, 18.129], [9.79, 6.156, 23.345], [5.612, 4.171, 17.564], [5.23, 2.002, 15.527], [4.765, 8.27, 16.049], [9.803, 4.255, 19.291], [7.027, 4.408, 21.583], [8.127, 4.53, 18.169], [8.427, 2.52, 19.749], [3.103, 7.866, 17.353], [4.498, 0.906, 21.389], [7.349, 6.156, 23.402], [4.539, 9.657, 23.347], [5.7, 2.683, 19.784], [7.636, 6.858, 13.949], [8.494, 0.907, 22.971], [5.601, 7.905, 17.834], [4.539, 6.154, 23.342], [8.498, 7.906, 22.973], [1.782, 7.906, 21.583], [3.245, 4.404, 22.973], [7.346, 2.658, 23.4], [7.029, 7.905, 21.585], [5.909, 2.658, 21.873], [7.348, 9.655, 23.399], [9.767, 0.936, 19.206], [3.772, 4.291, 14.758], [5.91, 9.655, 21.874], [5.988, 0.974, 17.741], [8.812, 1.859, 17.341], [0.659, 2.657, 21.87], [9.058, 8.109, 14.7], [8.496, 4.407, 22.972], [1.773, 0.906, 21.582], [7.19, 2.756, 18.256], [0.661, 6.157, 21.873], [5.59, 9.642, 19.83], [1.707, 9.6, 17.686], [4.504, 7.912, 21.392], [4.536, 2.656, 23.341], [5.596, 3.365, 13.636], [8.048, 8.972, 16.631], [3.208, 9.842, 19.077], [9.378, 4.176, 12.276], [0.138, 2.532, 16.566], [0.526, 7.966, 17.769], [5.852, 5.488, 13.827], [6.786, 6.086, 17.662], [1.678, 4.416, 14.615], [6.463, 7.832, 10.646], [0.628, 8.039, 14.585], [6.202, 9.846, 15.582], [0.707, 0.844, 17.71], [4.02, 7.411, 14.424], [0.445, 4.432, 17.591], [6.581, 7.217, 15.716], [2.082, 2.512, 15.732], [1.384, 9.583, 15.714], [2.645, 0.494, 14.582]]}, "run_times": ["melt and quench of 2 cells with the learned potential PET-MAD, 64 runs (163 atoms): 2,152 to 5,158 s each on 4 vCPUs (AMD EPYC, Intel Xeon).", "r²SCAN relaxation, 127 runs (163 atoms): 127 to 1,056 s each on 16 vCPUs (AMD EPYC, Intel Xeon).", "HSE06 single point, 4 runs (163 atoms): 449 to 488 s each on 16 vCPUs (AMD EPYC)."]}